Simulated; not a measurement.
{"formula": "HgInVCl6", "space_group": "C2", "property": "electric field gradients and quadrupole couplings", "method": {"name": "r²SCAN+U+rVV10 (U = 1 eV on V)", "program": "dft", "known_error": "These runs use the DFT code's usual PAW data, as the ground state did."}, "notes": ["The gradients are for atoms at rest. Vzz is the tensor's principal value of largest size. A coupling is the size of eQVzz/h, for the isotope's tabulated quadrupole moment Q (Stone, IAEA, INDC(NDS)-0833, 2021). A site's number counts its element's sites in the structure's order.", "Spin–orbit coupling is left out, which can move the gradients at and beside Hg and In. In our tests it moved some heavy elements' by next to nothing, and Bi's in Bi₂Se₃ by over half.", "We haven't compared a gradient at Hg with measurement, so the known error doesn't cover it.", "The gradients are those of the magnetic state, whose order, uneven filling of the orbitals or slight distortion can give a site a gradient or an asymmetry that the structure's symmetry forbids. Where it makes a site's atoms differ, the largest is given. An NQR line leaves out the hyperfine field of that order, which would split it.", "The remaining notes are on the crystal's structure and ground state.", "In our tests on five chlorides and bromides, the gap in r²SCAN with a U was up to 1.5 eV too narrow.", "r²SCAN+U+rVV10 can choose the wrong magnetic order, or give one to a crystal that really has none.", "With a U, an order of the d orbitals can distort a crystal far more than it really does."], "caution": "Some of these results are doubtful; see the notes after them.", "structure": {"cell": {"a": 6.295, "b": 10.856, "c": 8.347, "beta": 90.68}, "sites": [["Hg", "2a", 0, 0, 0], ["In", "2b", 0, 0.3317, 0.5], ["V", "2b", 0, 0.6671, 0.5], ["Cl", "4c", 0.1368, 0.5065, 0.6708], ["Cl", "4c", 0.1685, 0.8145, 0.6692], ["Cl", "4c", 0.1906, 0.1729, 0.6672]], "relaxed_in": "r²SCAN+U+rVV10 (U = 1 eV on V)", "starting_structure": "a calculated one from the Alexandria database"}, "values": {"sites": {"Hg": {"Vzz_1e21_V_per_m2": -2.05, "asymmetry": 0.08, "Vzz_axis": "along c", "isotope": "201Hg", "quadrupole_coupling_size_MHz": 19.2, "highest_NQR_line_MHz": 9.62}, "In": {"Vzz_1e21_V_per_m2": 2.16, "asymmetry": 0.55, "isotope": "115In", "quadrupole_coupling_size_MHz": 40.3, "highest_NQR_line_MHz": 6.55}, "V": {"Vzz_1e21_V_per_m2": 6.75, "asymmetry": 0.85, "isotope": "51V", "quadrupole_coupling_size_MHz": 8.48, "highest_NQR_line_MHz": 1.68}, "Cl1": {"Vzz_1e21_V_per_m2": -11.5, "asymmetry": 0.45, "isotope": "35Cl", "quadrupole_coupling_size_MHz": 22.7, "highest_NQR_line_MHz": 11.7}, "Cl2": {"Vzz_1e21_V_per_m2": -9.82, "asymmetry": 0.5, "isotope": "35Cl", "quadrupole_coupling_size_MHz": 19.4, "highest_NQR_line_MHz": 10.1}, "Cl3": {"Vzz_1e21_V_per_m2": -11.3, "asymmetry": 0.51, "isotope": "35Cl", "quadrupole_coupling_size_MHz": 22.2, "highest_NQR_line_MHz": 11.6}}}, "ground_state": {"method": "r²SCAN+U+rVV10", "program": "dft", "energy_above_hull_meV_per_atom": 116, "magnetic_order": "antiferromagnetic", "kind_of_order_is_decided_in_this_method": false}, "notes_on_the_results": {"notes": ["Where the asymmetry is near 1, Vzz's sign and axis say little.", "The remaining notes are on the crystal's structure and ground state.", "The crystal's relaxation began in space group P312 with 9 atoms in the primitive cell, and didn't keep that symmetry.", "The magnetic order is undecided, since the lowest states are too close to rank with confidence.", "The gap depends on the order: in r²SCAN+U+rVV10 and on the same k-points, another state, with a net moment of 2.0 μB per formula unit, has a gap that is 0.11 eV narrower.", "The electrons with a U may settle in several states, and this is the lowest that a search found in this cell."]}, "run_times": {"this_property": ["r²SCAN+U+rVV10 single point with electric field gradients (18 atoms, 90 k-points, spin-polarised): 50 s on 16 vCPUs (AMD EPYC)."]}}